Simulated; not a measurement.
{"formula": "Sr2PtGa4Ge3", "space_group": "P-4m2", "property": "Bader charges", "method": {"name": "r²SCAN, with Bader's analysis of the density", "program": "our DFT code", "known_error": "In our tests on over 100 crystals, our DFT code's and VASP's mean charges of an element differed by 0.01 e in the median, and by about 0.3 e at most, in perchlorates, where our DFT code's match a calculation with all the electrons."}, "notes": ["Sites are numbered by element in the order of the structure's list, and are given only where an element's atoms differ by 0.05 e or more.", "A Bader charge is not an oxidation state: in a salt it's usually smaller, and in an alloy it also counts how the atoms share the space.", "Our own script averages the atoms' charges, and gives any maximum of the density on a bond between two like atoms of a non-metal or metalloid to those atoms.", "Electrons between the atoms, as in an electride, count as an atom's unless the density has a maximum there.", "The values leave out spin–orbit coupling."], "values": {"mean_charges_e": {"Sr": 1.42, "Pt": -1.3, "Ga": 0.12, "Ge": -0.67}, "charges_of_unlike_sites_e": {"Ga1": 0.03, "Ga2": 0.04, "Ga3": 0.21, "Ge1": -0.43, "Ge2": -0.79}, "mean_basin_volumes_Å3": {"Sr": 19.2, "Pt": 26.8, "Ga": 18.4, "Ge": 24.3}}, "structure": {"cell": {"a": 4.536, "c": 10.283}, "sites": [["Sr", "2g", 0, 0.5, 0.2414], ["Pt", "1a", 0, 0, 0], ["Ga", "1c", 0.5, 0.5, 0.5], ["Ga", "1d", 0, 0, 0.5], ["Ga", "2g", 0, 0.5, 0.8808], ["Ge", "1b", 0.5, 0.5, 0], ["Ge", "2g", 0, 0.5, 0.6294]], "relaxed_in": "r²SCAN", "starting_structure": "a calculated one from the Alexandria database"}, "ground_state": {"method": "r²SCAN", "program": "our DFT code", "energy_above_hull_meV_per_atom": 87, "magnetic_order": "none"}, "run_times": {"this_property": ["Our DFT code, r²SCAN single point with Bader charges (10 atoms, 432 k-points): 48 s on 4 vCPUs (AMD EPYC)."]}}